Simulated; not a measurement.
{"material": "amorphous Si₅₂Sr₄₀Mg₈ oxide", "family": "silicate glasses and oxynitrides", "design": {"base": "Si", "second": "Mg", "second_percent": 8, "third": "Sr", "third_percent": 40, "fourth": null, "fourth_percent": 0, "nitrogen": 0}, "nominal_atomic_percent": {"Mg": 3.17, "O": 60.32, "Si": 20.63, "Sr": 15.87}, "method": "One cell of this glass, which learned potentials quenched from the melt and DFT then relaxed. One cell's values scatter about the glass's. Springs kept the hot anions from pairing. So fast a quench leaves more disorder than a real glass has, and the composition may really crystallise or unmix. VASP then calculated the cells in r²SCAN+rVV10 at one k-point, without spin. A cell counts as relaxed if no force is over 0.15 eV/Å. A learned potential proposes how the ions follow a strain or a field, and directions in which it slides are pinned. That can leave one cell's modulus a fifth too high. The moduli are Voigt's averages, an upper bound. Neighbours are counted within 1.32 times the cation's usual distance to its three nearest anions, and their means are over the cations. The mean bond length averages each kind of bond's median. The formation energy is from the elements' crystals and molecules, whose runs had their own cutoff and k-meshes, with no correction. The electrons' responses are plain r²SCAN's. The spectrum is of independent electrons on a finer mesh, with the empty bands raised by HSE06's shift. Tauc's line is fitted where α is 30,000 to 200,000 per cm, and no gap is given where it ends well below the cells' lowest transitions. The index is at 633 nm, from ε∞ in a finite field, with that spectrum's dispersion.", "check_against_measurements": {"summary": "Against measurements on dense films and bulk glasses of oxides and oxynitrides, this method's mean error, and its root-mean-square error in a change, were: density 1% low and 5% (45 cases); Young's modulus 18% low and 21% (29 cases); index 1% high and 3% (34 cases); dielectric constant κ 3% low and 37% (76 cases); Tauc gap 13% low and 23% (31 cases, and 1 with no value). Over amorphous materials of all sorts, they were 1% high and 2% for 50 bond lengths, and 1% high and 13% for 53 coordination numbers. No formation energy or thermal conductivity was compared.", "properties": {"density": {"bar": "met", "least_change_taken_as_resolved": "12%"}, "Young's modulus": {"bar": "missed, with an error in a change of 21% (23% among films), against a bar of 11% and 64% for predicting no change", "least_change_taken_as_resolved": "26%"}, "refractive index": {"bar": "missed, with an error in a change of 4.1% among films, against a bar of 3.5% and 19% for predicting no change", "least_change_taken_as_resolved": "7%"}, "dielectric constant κ": {"bar": "missed, with an error in a change of 37% (45% among films), against a bar of 15% and 90% for predicting no change", "least_change_taken_as_resolved": "57%"}, "Tauc gap": {"bar": "missed, with an error in a change of 23%, against a bar of 9% and 39% for predicting no change", "least_change_taken_as_resolved": "26%"}, "mean bond length": {"bar": "missed, with an error in a change of 2.7% among films, against a bar of 2% and 22% for predicting no change", "least_change_taken_as_resolved": "4%"}, "mean coordination number": {"bar": "missed, with an error in a change of 13% (15% among films), against a bar of 10% and 69% for predicting no change", "least_change_taken_as_resolved": "17%"}}}, "atoms_in_the_cell": {"Mg": 3, "O": 61, "Si": 21, "Sr": 16}, "density_g_per_cm3": 3.417, "youngs_modulus_gpa": 66.668, "mean_coordination": 5.325, "mean_bond_length_angstrom": 2.195, "formation_energy_ev_per_atom": -3.166, "static_dielectric_constant": 8.702, "refractive_index": 1.617, "tauc_gap_ev": 6.023, "bulk_modulus_gpa": 47.891, "shear_modulus_gpa": 26.289, "electronic_dielectric_constant": 2.574, "hse06_gap_between_levels_at_gamma_ev": 5.252, "failures": [], "structure_from_the_learned_potential": {"cubic_cell_side_angstrom": 11.443, "positions_angstrom": {"Mg": [[7.36, 8.608, 10.03], [0.326, 4.684, 10.181], [4.715, 5.127, 4.097]], "O": [[0.68, 2.812, 10.526], [2.303, 3.646, 6.884], [7.074, 2.25, 1.291], [6.575, 1.248, 9.009], [5.73, 5.386, 2.424], [3.225, 8.915, 8.829], [3.197, 6.407, 3.464], [10.872, 5.647, 6.524], [6.061, 7.609, 4.83], [9.206, 8.041, 10.301], [1.258, 0.541, 9.38], [9.486, 1.078, 1.495], [4.365, 3.436, 1.322], [10.118, 4.374, 9.085], [8.664, 9.958, 5.424], [3.958, 11.218, 10.01], [9.2, 3.522, 2.422], [11.422, 11.057, 1.296], [5.723, 5.062, 11.184], [6.493, 4.149, 4.713], [4.274, 8.857, 11.247], [3.698, 6.098, 0.914], [1.959, 5.043, 9.095], [7.546, 4.159, 9.573], [5.758, 9.469, 9.229], [9.094, 1.987, 8.942], [8.8, 5.774, 4.69], [10.974, 6.206, 11.101], [2.596, 1.433, 0.185], [4.292, 1.915, 6.259], [9.234, 3.013, 11.286], [5.306, 10.273, 6.664], [4.446, 4.479, 8.414], [11.289, 2.007, 2.985], [7.041, 5.864, 6.601], [8.584, 11.366, 7.617], [0.358, 4.364, 2.023], [6.832, 6.74, 9.521], [3.127, 0.503, 3.334], [0.575, 11.274, 3.728], [7.566, 8.936, 7.653], [3.014, 2.485, 9.198], [10.858, 4.184, 4.433], [5.307, 7.684, 7.407], [7.552, 9.536, 3.087], [1.799, 1.58, 5.399], [10.131, 9.044, 7.261], [2.238, 10.379, 5.433], [4.898, 8.179, 2.207], [4.426, 5.803, 5.905], [3.29, 3.621, 4.39], [9.651, 11.028, 3.426], [2.294, 8.252, 1.796], [8.489, 3.693, 6.408], [5.112, 10.731, 1.473], [11.259, 6.907, 4.286], [8.442, 11.113, 10.235], [8.308, 5.819, 0.07], [7.062, 0.376, 4.27], [6.82, 8.767, 0.469], [9.632, 7.612, 1.461]], "Si": [[2.953, 3.946, 8.443], [10.432, 5.71, 4.98], [7.722, 4.778, 5.53], [7.102, 5.495, 10.462], [9.569, 6.935, 11.426], [3.025, 2.679, 5.687], [5.382, 9.235, 0.998], [5.904, 9.182, 7.609], [4.188, 9.68, 9.822], [8.788, 9.866, 7.037], [9.003, 3.431, 9.743], [8.144, 10.685, 4.035], [10.821, 0.437, 2.576], [3.5, 7.253, 2.126], [1.896, 1.778, 10.207], [8.637, 2.457, 1.285], [5.696, 6.751, 6.123], [2.0, 0.191, 4.451], [8.032, 0.629, 9.006], [4.895, 4.931, 1.149], [10.757, 3.556, 2.896]], "Sr": [[6.132, 3.047, 7.433], [7.419, 7.118, 2.78], [2.476, 10.632, 1.128], [9.214, 6.749, 8.078], [0.452, 6.747, 1.887], [2.246, 2.791, 2.14], [10.68, 0.728, 10.661], [3.063, 11.358, 7.622], [5.82, 2.177, 3.382], [5.117, 9.949, 4.232], [11.232, 9.352, 5.051], [8.87, 9.974, 1.026], [2.093, 5.874, 5.571], [10.73, 3.181, 6.961], [4.098, 6.629, 9.532], [5.185, 1.514, 11.142]]}}, "structure_relaxed_by_dft": {"cubic_cell_side_angstrom": 11.39, "positions_angstrom": {"Mg": [[7.354, 8.612, 9.953], [0.339, 4.695, 10.118], [4.689, 5.095, 4.087]], "O": [[0.684, 2.836, 10.487], [2.292, 3.619, 6.856], [7.009, 2.246, 1.29], [6.529, 1.225, 8.963], [5.691, 5.374, 2.411], [3.161, 8.889, 8.784], [3.187, 6.386, 3.475], [10.828, 5.599, 6.522], [6.041, 7.579, 4.829], [9.177, 8.016, 10.275], [1.224, 0.611, 9.244], [9.411, 1.047, 1.516], [4.318, 3.43, 1.283], [10.067, 4.356, 9.048], [8.583, 9.841, 5.387], [3.905, 11.192, 9.951], [9.142, 3.501, 2.433], [11.337, 10.973, 1.25], [5.672, 5.085, 11.117], [6.447, 4.105, 4.693], [4.217, 8.835, 11.21], [3.65, 6.098, 0.914], [1.973, 5.055, 9.041], [7.489, 4.119, 9.535], [5.698, 9.426, 9.201], [9.047, 1.963, 8.901], [8.759, 5.733, 4.667], [10.939, 6.182, 11.067], [2.548, 1.4, 0.176], [4.274, 1.894, 6.213], [9.188, 2.973, 11.244], [5.288, 10.243, 6.637], [4.463, 4.48, 8.364], [11.24, 1.98, 2.967], [7.013, 5.818, 6.586], [8.548, 11.316, 7.539], [0.352, 4.347, 2.026], [6.828, 6.729, 9.45], [3.199, 0.543, 3.336], [0.654, 11.192, 3.624], [7.537, 8.897, 7.662], [3.04, 2.505, 9.178], [10.814, 4.137, 4.441], [5.269, 7.648, 7.388], [7.51, 9.521, 3.034], [1.779, 1.562, 5.361], [10.114, 8.997, 7.215], [2.278, 10.315, 5.38], [4.886, 8.16, 2.213], [4.397, 5.76, 5.892], [3.266, 3.606, 4.354], [9.656, 10.967, 3.479], [2.276, 8.255, 1.851], [8.465, 3.65, 6.381], [5.098, 10.717, 1.45], [11.219, 6.861, 4.282], [8.396, 11.009, 10.151], [8.271, 5.779, 0.066], [7.053, 0.398, 4.269], [6.781, 8.717, 0.441], [9.58, 7.561, 1.491]], "Si": [[2.966, 3.951, 8.395], [10.387, 5.664, 4.978], [7.685, 4.732, 5.504], [7.064, 5.479, 10.396], [9.529, 6.898, 0.004], [3.003, 2.665, 5.649], [5.359, 9.21, 0.99], [5.873, 9.143, 7.584], [4.13, 9.65, 9.778], [8.755, 9.802, 6.994], [8.954, 3.406, 9.702], [8.116, 10.635, 4.018], [10.776, 0.414, 2.552], [3.485, 7.245, 2.146], [1.887, 1.793, 10.139], [8.576, 2.437, 1.298], [5.667, 6.707, 6.115], [2.037, 0.19, 4.406], [7.99, 0.607, 8.941], [4.851, 4.927, 1.134], [10.703, 3.527, 2.901]], "Sr": [[6.111, 3.015, 7.383], [7.386, 7.089, 2.776], [2.451, 10.586, 1.144], [9.204, 6.718, 8.055], [0.464, 6.717, 1.896], [2.217, 2.782, 2.106], [10.633, 0.738, 10.603], [3.057, 11.325, 7.569], [5.712, 2.116, 3.357], [5.099, 9.912, 4.228], [11.219, 9.295, 5.015], [8.842, 9.907, 0.999], [2.064, 5.853, 5.558], [10.702, 3.115, 6.949], [4.08, 6.618, 9.495], [5.153, 1.516, 11.088]]}}, "run_times": ["melt and quench on the learned potential PET-MAD-S 1.6 (with VASP's single points, to correct its pressure), 6 runs (98 to 103 atoms): 3,276 to 8,802 s each on 4 vCPUs (AMD EPYC, Intel Xeon).", "r²SCAN+rVV10 relaxation in VASP, 6 runs (98 to 103 atoms): 532 to 1,218 s each on 16 vCPUs (AMD EPYC, Intel Xeon).", "r²SCAN response to a field in VASP, 4 runs (98 to 103 atoms): 880 to 2,177 s each on 16 vCPUs (AMD EPYC, Intel Xeon).", "r²SCAN+rVV10 force constants in VASP, 4 runs (98 to 103 atoms): 566 to 735 s each on 16 vCPUs (AMD EPYC, Intel Xeon).", "r²SCAN+rVV10 elastic constants in VASP, 6 runs (98 to 103 atoms): 838 to 1,293 s each on 16 vCPUs (AMD EPYC, Intel Xeon).", "HSE06 levels in VASP, 4 runs (98 to 103 atoms): 217 to 267 s each on 16 vCPUs (AMD EPYC, Intel Xeon).", "r²SCAN optical spectrum in VASP, 4 runs (98 to 103 atoms): 422 to 1,523 s each on 16 vCPUs (AMD EPYC, Intel Xeon).", "r²SCAN response to a field in VASP (again, by damped steps, as the Born charges had missed their sum rule), 2 runs (101 to 103 atoms): 2,759 to 3,223 s each on 16 vCPUs (AMD EPYC)."]}